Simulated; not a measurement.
{"formula": "Al2TiCl8", "space_group": "C2/c", "property": "orbital make-up of the electronic states", "method": {"name": "r²SCAN+U+rVV10 (U = 1.4 eV on Ti), with Löwdin's projections of the states", "program": "our DFT code", "known_error": "In our tests on eleven compounds of Cr to Ni, VASP's U, which acts on other orbitals than our DFT code's, gave the d states 1 to 9 points more of the valence edge, in one made the lowest empty state another band's, and moved the d states' centre up by up to 0.4 eV and the anion's p down by up to 0.6 in the five where those were compared, while another choice of orbitals often changes a share by 10 to 60% of itself."}, "notes": ["Our DFT code projects the states on free atoms' orbitals, made orthogonal by Löwdin's method, and our own script averages over energy, so counts and shares are approximate.", "A shell's centre is the mean energy of the middle 80% of its filled states, over all its element's atoms, and its marks are the means around their 10% and 90% points. Its count includes its share of the bonds, so a formally empty shell has one too.", "Energies are from the valence-band top, and states are counted down to −17 eV. A shell may have gaps between its marks, so its centre is a mean and needn't be a level. Weight in a distant band can pull a mark far out, and the centre too.", "The U lowers the filled states of the shell that it acts on and raises the empty ones, so these figures depend on its size.", "The shares of the highest filled and the lowest empty state are means over any states that are degenerate with them. Those within 0.3 eV can differ, since a flatter band nearby can outweigh that state.", "The rest of the states lies in shells that aren't named, such as most elements' outer s, or in no orbital, as between the atoms. Most metals' empty p shells aren't projected on, so their neighbours' counts and shares take in part of that weight.", "The remaining notes are on the crystal's structure and ground state.", "In our tests on five chlorides and bromides, the gap in r²SCAN with a U was up to 1.5 eV too narrow.", "r²SCAN+U+rVV10 can choose the wrong magnetic order, or give one to a crystal that really has none."], "caution": "The crystal's structure or ground state is in some doubt; see the notes after the results.", "values": {"filled_shells": {"Al 3p": {"electrons_per_atom": 1.4, "centre_eV": null, "lower_mark_eV": null, "upper_mark_eV": -4.1}, "Ti 3d": {"electrons_per_atom": 2.6, "centre_eV": -1.17, "lower_mark_eV": -5.8, "upper_mark_eV": 0.0}, "Cl 3p": {"electrons_per_atom": 5.4, "centre_eV": -4.01, "lower_mark_eV": -5.9, "upper_mark_eV": -2.7}}, "shares_within_0.3_eV_of_the_valence_band_top_percent": {"Ti 3d": 88, "Cl 3p": 9, "the rest": 2}, "shares_within_0.3_eV_of_the_conduction_band_bottom_percent": {"Ti 3d": 91, "Cl 3p": 4, "Al 3p": 1, "the rest": 3}, "shares_of_the_highest_filled_state_percent": {"Ti 3d": 88, "Cl 3p": 11, "the rest": 1}, "shares_of_the_lowest_empty_state_percent": {"Ti 3d": 90, "Cl 3p": 4, "Al 3p": 2, "the rest": 4}}, "structure": {"cell": {"a": 17.004, "b": 7.495, "c": 11.8, "beta": 131.48}, "sites": [["Al", "8f", 0.0924, 0.2427, 0.0364], ["Ti", "4e", 0, 0.4875, 0.25], ["Cl", "8f", 0.0663, 0.2611, 0.6825], ["Cl", "8f", 0.0893, 0.2418, 0.2176], ["Cl", "8f", 0.1592, 0.4891, 0.0347], ["Cl", "8f", 0.1697, 0.0133, 0.0525]], "relaxed_in": "r²SCAN+U+rVV10 (U = 1.4 eV on Ti)", "starting_structure": "a measured one from the Crystallography Open Database"}, "ground_state": {"method": "r²SCAN+U+rVV10", "program": "our DFT code", "energy_above_hull_meV_per_atom": 21, "magnetic_order": "antiferromagnetic"}, "notes_on_the_results": {"notes": ["Part of Al 3p lies far down, among the s bands, which pull its lower mark down to −16.5 eV, and can pull its centre too, which comes out at −9.63 eV, so neither is given as a value.", "The remaining notes are on the crystal's structure and ground state.", "The electrons with a U may settle in several states, and this is the lowest that a search found in this cell."]}, "run_times": {"this_property": ["Our DFT code, r²SCAN+U+rVV10 single point with density of states (22 atoms, 4×4×4 k-mesh, 9×9×9 k-mesh for the density of states, spin-polarised): 12 min on 16 vCPUs (AMD EPYC)."]}}